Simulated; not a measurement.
{"material": "amorphous Si₅₃B₂₈N₁₂O₇ at 2.151 g/cm³", "family": "covalent amorphous films", "design": {"base": "Si", "second": "O", "second_percent": 7, "third": "B", "third_percent": 28, "fourth": "N", "fourth_percent": 12, "packing": 86}, "nominal_atomic_percent": {"B": 28.0, "N": 12.0, "O": 7.0, "Si": 53.0}, "method": "One cell of this glass, which learned potentials quenched from the melt and DFT then relaxed. One cell's values scatter about the glass's. Springs hindered gas molecules from forming while it was hot, and where there is Si they also hinder any O from bonding to C or H. The density is an input. So fast a quench leaves far more dangling bonds than a real film has, and the composition may really crystallise or unmix. VASP then calculated the cells in r²SCAN+rVV10 at one k-point, without spin. A cell counts as relaxed if no force is over 0.15 eV/Å. A learned potential proposes how the ions follow a strain or a field, and directions in which it slides are pinned. That can leave one cell's modulus a fifth too high. The moduli are Voigt's averages, an upper bound. Neighbours are counted within 0.4 Å of the sum of their covalent radii but not across four-membered rings, and their means are over the atoms other than hydrogen. The mean bond length averages each kind of bond's median, and leaves out bonds to hydrogen. The formation energy is from the elements' crystals and molecules, whose runs had their own cutoff and k-meshes, with no correction. The electrons' responses are plain r²SCAN's. The spectrum is of independent electrons on a finer mesh, with the empty bands raised by HSE06's shift. The index is at 633 nm, from ε∞ in a finite field, with that spectrum's dispersion. A defect's absorption can pull a cell's index below √ε∞.", "check_against_measurements": {"summary": "Against measurements on deposited films, at their measured densities, this method's mean error, and its root-mean-square error in a change, were: Young's modulus 15% high and 31% (9 cases, and 4 with no value); index 31% high and 76% (10 cases, and 7 with no value); dielectric constant κ 4% low and 23% (13 cases, and 1 with no value). Over amorphous materials of all sorts, they were 1% high and 2% for 50 bond lengths, and 1% high and 13% for 53 coordination numbers. The index did no better than predicting no change. No formation energy or thermal conductivity was compared.", "properties": {"Young's modulus": {"bar": "missed, with an error in a change of 31%, against a bar of 22% and 143% for predicting no change", "least_change_taken_as_resolved": "37%"}, "dielectric constant κ": {"bar": "missed, with an error in a change of 23%, against a bar of 15% and 40% for predicting no change", "least_change_taken_as_resolved": "27%"}, "mean bond length": {"bar": "missed, with an error in a change of 2.7% among films, against a bar of 2% and 22% for predicting no change", "least_change_taken_as_resolved": "4%"}, "mean coordination number": {"bar": "missed, with an error in a change of 13% (15% among films), against a bar of 10% and 69% for predicting no change", "least_change_taken_as_resolved": "17%"}}, "failed": {"refractive index": "an error in a change of 76%, against a bar of 3.5% and 18% for predicting no change"}}, "atoms_in_the_cell": {"B": 28, "N": 12, "O": 7, "Si": 53}, "density_g_per_cm3": 2.151, "youngs_modulus_gpa": 114.345, "mean_coordination": 3.88, "mean_bond_length_angstrom": 2.04, "formation_energy_ev_per_atom": -0.208, "pressure_gpa": -3.321, "bulk_modulus_gpa": 68.842, "shear_modulus_gpa": 46.741, "hse06_gap_between_levels_at_gamma_ev": 0.826, "failures": ["It gave no response to a field. Its ε∞ was very uneven or far too large, as a level in the gap can make it, and is left out."], "structure_from_the_learned_potential": {"cubic_cell_side_angstrom": 11.694, "positions_angstrom": {"B": [[2.322, 0.621, 4.281], [6.153, 6.228, 0.386], [9.952, 11.427, 9.274], [9.058, 6.217, 0.826], [9.429, 1.475, 4.304], [5.109, 8.013, 7.016], [3.191, 5.183, 3.59], [7.94, 3.31, 6.516], [7.71, 5.454, 11.528], [10.838, 0.957, 10.872], [7.749, 7.179, 0.032], [7.533, 5.867, 7.877], [7.859, 2.785, 2.865], [7.224, 4.164, 7.772], [1.695, 0.125, 6.63], [7.323, 8.979, 11.511], [8.158, 8.153, 10.259], [7.77, 9.937, 5.666], [3.05, 0.607, 8.746], [5.212, 6.469, 5.984], [6.7, 9.033, 9.779], [10.12, 11.016, 11.024], [0.665, 10.515, 4.714], [6.279, 7.967, 0.81], [7.175, 0.43, 2.364], [6.298, 6.727, 7.148], [0.509, 0.525, 8.816], [7.867, 11.075, 4.423]], "N": [[8.8, 10.673, 8.868], [4.295, 0.633, 8.003], [0.695, 10.904, 6.104], [6.834, 11.144, 3.413], [0.371, 1.174, 10.089], [1.514, 11.213, 3.764], [5.025, 11.064, 5.529], [1.765, 0.435, 8.07], [2.63, 0.736, 5.703], [3.078, 0.75, 10.232], [10.997, 11.624, 8.314], [7.547, 4.139, 2.56]], "O": [[10.309, 1.88, 5.258], [11.344, 3.605, 6.798], [8.98, 0.2, 4.229], [6.953, 1.776, 2.598], [7.142, 2.655, 5.596], [9.057, 2.487, 3.447], [7.735, 0.084, 1.189]], "Si": [[3.048, 1.88, 2.797], [9.742, 5.508, 4.733], [4.769, 6.397, 4.012], [5.253, 9.299, 11.218], [10.677, 7.518, 0.787], [6.449, 6.988, 2.503], [4.257, 4.418, 9.246], [1.568, 2.838, 1.178], [7.111, 10.568, 8.555], [1.837, 1.964, 10.624], [11.691, 8.506, 8.735], [6.071, 4.349, 1.607], [5.434, 2.889, 5.546], [0.004, 6.78, 4.441], [10.954, 9.052, 4.269], [4.318, 0.775, 6.244], [0.923, 4.636, 7.125], [5.991, 9.801, 6.403], [9.155, 6.658, 6.756], [9.448, 9.005, 6.099], [8.543, 10.449, 0.556], [4.002, 0.051, 1.797], [11.381, 11.24, 1.004], [11.047, 1.877, 1.27], [1.966, 3.897, 9.19], [2.754, 6.982, 0.219], [10.153, 9.473, 2.023], [4.66, 6.286, 10.661], [5.18, 10.72, 3.786], [2.018, 5.746, 5.227], [11.198, 10.26, 7.221], [8.447, 5.642, 2.711], [0.631, 6.774, 2.25], [1.825, 10.752, 2.025], [6.297, 3.096, 9.263], [11.233, 6.375, 7.936], [2.343, 8.434, 2.069], [3.474, 7.622, 5.839], [4.461, 3.619, 3.425], [5.256, 4.728, 7.122], [8.32, 6.226, 9.694], [7.243, 3.434, 11.388], [5.511, 7.681, 8.979], [2.198, 5.154, 1.753], [9.876, 4.929, 11.044], [0.25, 5.363, 9.978], [0.718, 7.501, 10.788], [3.982, 8.621, 3.741], [9.68, 9.339, 9.78], [9.51, 2.622, 11.39], [9.972, 3.384, 5.912], [5.738, 0.764, 9.098], [4.481, 0.066, 11.089]]}}, "structure_relaxed_by_dft": {"cubic_cell_side_angstrom": 11.694, "positions_angstrom": {"B": [[2.356, 0.582, 4.244], [6.082, 6.17, 0.464], [9.939, 11.445, 9.201], [9.06, 6.257, 0.932], [9.407, 1.56, 4.346], [5.279, 7.848, 6.925], [3.109, 5.096, 3.548], [7.811, 3.459, 6.531], [7.719, 5.45, 11.585], [10.918, 0.829, 10.927], [7.732, 7.17, 0.041], [7.634, 6.041, 8.07], [7.856, 2.853, 2.895], [6.986, 4.414, 7.67], [1.714, 0.136, 6.595], [7.315, 8.966, 11.525], [8.223, 8.197, 10.303], [7.855, 9.96, 5.616], [3.065, 0.602, 8.716], [5.178, 6.342, 5.946], [6.705, 9.053, 9.783], [10.051, 11.024, 11.013], [0.7, 10.482, 4.689], [6.207, 7.924, 0.749], [7.188, 0.475, 2.351], [6.332, 6.108, 7.114], [0.526, 0.515, 8.794], [7.942, 11.112, 4.39]], "N": [[8.784, 10.709, 8.859], [4.317, 0.611, 7.98], [0.702, 10.929, 6.063], [6.885, 11.186, 3.409], [0.405, 1.089, 10.112], [1.576, 11.148, 3.736], [5.055, 10.981, 5.512], [1.777, 0.442, 8.041], [2.669, 0.704, 5.665], [3.094, 0.76, 10.205], [10.992, 11.678, 8.266], [7.487, 4.196, 2.61]], "O": [[10.185, 1.97, 5.38], [11.257, 3.725, 6.85], [9.035, 0.262, 4.181], [6.987, 1.815, 2.601], [7.079, 2.691, 5.631], [9.066, 2.575, 3.472], [7.68, 0.103, 1.145]], "Si": [[3.032, 1.834, 2.75], [9.662, 5.58, 4.799], [4.675, 6.202, 4.03], [5.235, 9.24, 11.14], [10.683, 7.548, 0.822], [6.306, 7.143, 2.561], [4.144, 4.408, 9.23], [1.58, 2.838, 1.147], [7.08, 10.596, 8.574], [1.838, 1.943, 10.613], [0.047, 8.592, 8.759], [6.012, 4.324, 1.622], [5.369, 2.779, 5.481], [11.673, 6.748, 4.438], [10.991, 9.026, 4.263], [4.345, 0.714, 6.215], [0.888, 4.7, 7.124], [6.087, 9.759, 6.396], [9.187, 6.773, 6.823], [9.507, 9.042, 6.108], [8.494, 10.448, 0.569], [4.029, 0.029, 1.759], [11.412, 11.263, 1.06], [11.063, 1.902, 1.272], [1.858, 3.898, 9.221], [2.8, 6.982, 0.16], [10.141, 9.511, 2.035], [4.733, 6.263, 10.577], [5.246, 10.705, 3.761], [2.027, 5.729, 5.195], [11.236, 10.298, 7.202], [8.36, 5.71, 2.79], [0.657, 6.758, 2.25], [1.886, 10.688, 1.998], [6.233, 3.201, 9.248], [11.257, 6.479, 7.972], [2.43, 8.378, 2.041], [3.521, 7.624, 5.811], [4.424, 3.556, 3.369], [4.918, 4.569, 6.986], [8.396, 6.23, 9.843], [7.147, 3.452, 11.417], [5.924, 7.439, 8.868], [2.207, 5.134, 1.688], [9.931, 4.93, 11.241], [0.183, 5.417, 10.036], [0.71, 7.538, 10.823], [4.205, 8.544, 3.616], [9.719, 9.373, 9.787], [9.429, 2.647, 11.556], [9.861, 3.495, 5.991], [5.767, 0.834, 9.044], [4.515, 0.089, 11.042]]}}, "run_times": ["melt and quenches on learned NEPs in LAMMPS, and an anneal on PET-MAD-S 1.6, 6 runs (100 atoms): 3,734 to 5,103 s each on 4 vCPUs (AMD EPYC).", "r²SCAN+rVV10 relaxation in VASP, 6 runs (100 atoms): 686 to 1,985 s each on 16 vCPUs (AMD EPYC, Intel Xeon).", "r²SCAN response to a field in VASP, 3 runs (100 atoms): 1,855 to 3,198 s each on 16 vCPUs (AMD EPYC).", "r²SCAN+rVV10 force constants in VASP, 3 runs (100 atoms): 598 to 777 s each on 16 vCPUs (AMD EPYC).", "r²SCAN+rVV10 elastic constants in VASP, 6 runs (100 atoms): 682 to 1,675 s each on 16 vCPUs (AMD EPYC, Intel Xeon).", "HSE06 levels in VASP, 4 runs (100 atoms): 101 to 157 s each on 16 vCPUs (AMD EPYC, Intel Xeon).", "r²SCAN optical spectrum in VASP, 4 runs (100 atoms): 377 to 740 s each on 16 vCPUs (AMD EPYC, Intel Xeon).", "r²SCAN response to a field in VASP, with no result: 85 s on 16 vCPUs (AMD EPYC)."]}